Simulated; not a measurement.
{"formula": "Y2O3", "space_group": "Ia-3", "property": "a dopant's or impurity's charge states, levels and formation energy", "of": {"defect": "Zn on Y's site", "site": ["Y", "24d", 0.2826, 0, 0.25]}, "series": ["Guests on Y's site in Y2O3 (Ia-3)", "Zn on Y's site in different crystals"], "results": {"r²SCAN": {"method": {"name": "r²SCAN supercell at one k-point, searched from several starting structures in PBEsol, corrected for its size, and set against HSE06's band edges, with the energies of the states that are stable or nearly so from a larger supercell of 160 atoms", "program": "VASP 6.6.1 for the supercells and the alignment of the band edges, and our DFT code for the host's permittivities, gap in HSE06 and competing phases, with our own scripts for the search, the relaxations and the size correction", "known_error": "As it's run here, 23 levels of single acceptors were 0.20 eV from measured ones on average, or 48% of their mean depth, and mostly too deep. It gave no value for 1 more, which may be the harder ones. The tests of the method as it's run here weren't blind: the calculation, and our rules for which values count, were refined after results on those cases had been seen, though nothing was fitted to them. With earlier builds and no larger supercell, a blind test missed our pass mark on 15 acceptors, whose depths were 0.20 eV from measured ones on average (75% of the mean depth), and mostly too large. Localised holes have come out as much as 0.8 eV too deep, which for Zn in Ga₂O₃ was 108% of the measured depth. Formation energies were checked only for 8 interstitial 3d metals in Si, and were 0.43 eV (16%) from measured ones on average, and mostly too low.", "formation_energies": "They are VASP's, all lowered by 0.03 eV, which is our DFT code's difference from it on single points at a charge of −1, each with its own elements. That is because VASP's PAW files here are lighter."}, "values": {"host_band_gap_in_HSE06_eV": 5.65, "stable_charges": [2, 0, -1, -3], "further_charges_may_be_stable": true, "transition_levels": [{"charges": "+2/0", "above_valence_band_eV": null, "below_conduction_band_eV": null}, {"charges": "0/-1", "rests_on": "the carrier's orbital in the distorted cell without it, which avoids self-interaction", "above_valence_band_eV": 1.43, "below_conduction_band_eV": 4.23, "kind": "hole localised at the defect"}, {"charges": "-1/-3", "above_valence_band_eV": 5.34, "below_conduction_band_eV": 0.31}], "formation_energy_with_fermi_level_at_valence_band_top_eV": {"+2": 1.02, "+1": 1.82, "0": 2.46, "-1": 3.89, "-2": 9.44, "-3": 14.57}, "formation_energy_with_fermi_level_in_mid_gap_eV": 1.06, "growth_for_these_energies": {"favours_the_defect": "most", "chemical_potentials_from_elements_at_0_K_eV": {"Zn": -2.18, "Y": -8.04}, "in_equilibrium_with": ["O₂ gas at 1000 K and 1 bar", "solid ZnO from the Materials Project"]}, "unpaired_electrons": {"+2": 1, "0": 1, "-1": 0, "-3": 0}, "capture_of_a_carrier": {"charge_before": 0, "captures": "electron", "zero_phonon_line_eV": 4.23, "relaxation_energy_eV": 1.06, "mean_phonon_energy_meV": 49, "huang_rhys_factor": 21.9, "classical_barrier_to_nonradiative_capture_eV": 2.35, "emission_peak_if_radiative_eV": 3.16, "emission_width_at_300_K_eV": 0.62}}, "bader_charges": {"method": "Bader's partition of r²SCAN's density in our DFT code, on VASP's structures and spins, in units of e. They are usually much smaller than formal charges.", "by_the_cell's_charge": {"+3": {"guest": 1.41, "atom_that_it_replaces": 2.21, "nearest_neighbours": [{"element": "O", "count": 4, "mean_charge": -1.31, "in_the_perfect_crystal": -1.47}]}, "+2": {"guest": 1.31, "atom_that_it_replaces": 2.21, "nearest_neighbours": [{"element": "O", "count": 4, "mean_charge": -1.42, "in_the_perfect_crystal": -1.47}]}, "−1": {"guest": 1.32, "atom_that_it_replaces": 2.21, "nearest_neighbours": [{"element": "O", "count": 4, "mean_charge": -1.44, "in_the_perfect_crystal": -1.47}]}, "−3": {"guest": 0.16, "atom_that_it_replaces": 2.21, "nearest_neighbours": [{"element": "O", "count": 2, "mean_charge": -1.43, "in_the_perfect_crystal": -1.47}]}}}, "second_code": {"method": "Our DFT code repeated the stable states in r²SCAN as single points on VASP's structures and spins, with its own PAW files and its own energies of the elements. It then searched each for a lower electronic state, with the spin free and the atoms held. The structures, the band edges, any change in a larger supercell and any hydrogen-like estimate are taken from the first calculation, so those aren't checked. For a localised carrier only the closed shell at its structure was repeated, since its energy is taken from that.", "levels_above_valence_band": {"(0/−1)": {"VASP_eV": 1.43, "dft_eV": 1.42, "difference_as_percent_of_the_gap": -0.1}, "(−1/−3)": {"VASP_eV": 5.34, "dft_eV": 5.33, "difference_as_percent_of_the_gap": -0.2}}, "formation_energy_from_the_elements_in_mid_gap": {"VASP_eV": 6.95, "dft_eV": 6.92, "difference_as_percent": -0.4}, "search_by_charge": {"+3": "It found no state more than 0.05 eV lower.", "+2": "It found no state more than 0.05 eV lower.", "−1": "It found no state more than 0.05 eV lower.", "−3": "It found no state more than 0.05 eV lower."}}}, "HSE06": {"method": {"name": "HSE06 supercell at one k-point, with the atoms relaxed from where r²SCAN left them after a search in PBEsol, and also from where the other hybrid did, and corrected for its size, with r²SCAN's changes of energy in a larger supercell of 160 atoms", "program": "Our DFT code, after the semilocal runs in VASP 6.6.1, with our own scripts for the search, the relaxations and the size correction", "known_error": "As it's run here, 22 levels of single acceptors were 0.12 eV from measured ones on average, or 29% of their mean depth. It gave no value for 2 more, which may be the harder ones. The tests of the method as it's run here weren't blind: the calculation, and our rules for which values count, were refined after results on those cases had been seen, though nothing was fitted to them. It usually binds a localised hole less deeply than the study in r²SCAN does."}, "values": {"host_band_gap_eV": 5.65, "stable_charges": [2, 1, -1, -3], "further_charges_may_be_stable": true, "transition_levels": [{"charges": "+2/+1", "above_valence_band_eV": 0.91, "below_conduction_band_eV": 4.75}, {"charges": "+1/-1", "above_valence_band_eV": 1.18, "below_conduction_band_eV": 4.47}, {"charges": "-1/-3", "above_valence_band_eV": 5.34, "below_conduction_band_eV": 0.31}]}}, "DD-RSH-CAM": {"method": {"name": "DD-RSH-CAM supercell at one k-point, with the atoms relaxed from where r²SCAN left them after a search in PBEsol, and also from where the other hybrid did, and corrected for its size, with r²SCAN's changes of energy in a larger supercell of 160 atoms", "program": "Our DFT code, after the semilocal runs in VASP 6.6.1, with our own scripts for the search, the relaxations and the size correction", "known_error": "As it's run here, 20 levels of single acceptors were 0.53 eV from measured ones on average, or 122% of their mean depth, and mostly too deep. We count that as a miss. It gave no value for 4 more, which may be the harder ones. The tests of the method as it's run here weren't blind: the calculation, and our rules for which values count, were refined after results on those cases had been seen, though nothing was fitted to them. Localised holes have come out over 1 eV too deep, which for Li in MgO is over 150% of the measured depth."}, "values": {"host_band_gap_eV": 7.08, "stable_charges": [2, 1, 0, -1, -3], "further_charges_may_be_stable": true, "transition_levels": [{"charges": "+2/+1", "above_valence_band_eV": 2.04, "below_conduction_band_eV": 5.04}, {"charges": "+1/0", "above_valence_band_eV": 2.2, "below_conduction_band_eV": 4.88}, {"charges": "0/-1", "above_valence_band_eV": 2.39, "below_conduction_band_eV": 4.69}, {"charges": "-1/-3", "above_valence_band_eV": 6.46, "below_conduction_band_eV": 0.63}], "capture_of_a_carrier": {"charge_before": 0, "captures": "electron", "zero_phonon_line_eV": 4.69, "relaxation_energy_eV": 1.44, "mean_phonon_energy_meV": 48, "huang_rhys_factor": 29.9, "classical_barrier_to_nonradiative_capture_eV": 1.84, "emission_peak_if_radiative_eV": 3.26, "emission_width_at_300_K_eV": 0.72}}}}, "agreement": "The functionals r²SCAN, HSE06 and DD-RSH-CAM agree that this defect can turn positive (a donor level) or negative (an acceptor level), but not on its charges: in r²SCAN it is stable at a charge of +2, 0, −1 and −3; in HSE06 at +2, +1, −1 and −3; in DD-RSH-CAM at +2, +1, 0, −1 and −3. A level counts here however deep it is, and needn't dope the crystal. Further charges may be stable in each. Of the levels that can be compared, (+2/+1) differs most: HSE06 and DD-RSH-CAM put it 16% and 29% of the way up their gaps, and differ by 13% of the gap. Levels that aren't settled in r²SCAN are left out of this comparison, and may differ more. These results aren't independent: the hybrids start from r²SCAN's structures and spins, or from each other's, and try no other charge, and r²SCAN takes HSE06's band edges.", "formation_energy_from_the_elements_in_mid_gap": {"about": "The guest comes from its element at 0 K, and any atom that it replaces returns to its own, so no compound limits their chemical potentials. The Fermi level is in the middle of HSE06's gap, and each method has its own lowest charge there. The elements have r²SCAN's structures and magnetic orders in each method, but for weak moments and moves worth under 0.05 eV, and any change that r²SCAN found in a larger supercell is added in each. Unless it's noted otherwise, the r²SCAN and rev-vdW-DF2 values are VASP's, shifted by our DFT code's difference from it on single points in r²SCAN. The HSE06 value comes from the same code and supercells as its levels, with no dispersion forces. The rev-vdW-DF2 value comes from single points in VASP on r²SCAN's structures and spins, at each charge within 0.5 eV of the lowest in r²SCAN. HSE06's and rev-vdW-DF2's formation energies haven't been checked against measurements. HSE06's value rests on elemental Y, and a hybrid is poorly suited to a metal with partly filled d bands.", "r²SCAN": {"program": "VASP, shifted towards our DFT code", "charge": -1, "energy_eV": 6.92}, "HSE06": {"program": "our DFT code", "charge": -1, "energy_eV": 6.88, "by_charge_with_fermi_level_at_valence_band_top_eV": {"+2": 6.43, "+1": 7.33, "−1": 9.7, "−3": 20.38}}, "rev-vdW-DF2": {"program": "VASP, shifted towards our DFT code", "charge": -1, "energy_eV": 6.62}, "agreement": {"on_the_sign": "they agree", "spread_eV": 0.3, "spread_as_percent_of_the_mean_size": 4}}, "explaining_quantities": {"about": "These are for the first supercell, and the charges that came out stable, except those whose energy is only an estimate. Each functional relaxes from the last one's structure, and stops once it's predicted to gain under 8 meV more (16 in r²SCAN, after its first step), so distances may be a few hundredths of an Å off its own minimum, or still the last one's. One k-point can split bonds that should be equal, by as much as 6% for a soft centre in a narrow gap, and so a splitting of that size doesn't show a real distortion. A guest's move off its site may be false too. Orbitals are Kohn–Sham ones at the supercell's one k-point, which misses the band edges, and count from that functional's own valence-band top with no correction for the cell's charge, so they aren't transition levels. The nearest atoms needn't all be bonded.", "host_band_edges_on_r²SCAN's_structure_with_the_mean_potentials_aligned": {"r²SCAN": {"valence_band_top_eV": 0.0, "conduction_band_bottom_eV": 4.67}, "HSE06": {"valence_band_top_eV": -0.74, "conduction_band_bottom_eV": 4.92}}, "host_static_permittivity_in_r²SCAN_principal_values": [12.8, 12.8, 12.8], "r²SCAN": {"moments_and_shares": "within VASP's atomic spheres", "nearest_atoms_of_the_replaced_atom_Å": {"O": [2.25, 2.25, 2.27, 2.27, 2.33, 2.33]}, "by_charge": {"+3": {"is_settled": false, "nearest_atoms_Å": {"O": [1.96, 1.96, 2.0, 2.0, 2.6, 2.61]}, "guest_off_its_site_Å": 0.64, "largest_move_of_a_host_atom_Å": 0.91, "the_cell's_moment_μB": 2, "moment_on_the_guest_μB": 0.12, "highest_filled_orbital": {"eV": -0.06, "percent_on_the_guest": 0}, "lowest_empty_orbital": {"eV": 0.4, "percent_on_the_guest": 20}}, "+2": {"nearest_atoms_Å": {"O": [2.02, 2.03, 2.1, 2.1, 2.54, 2.55]}, "guest_off_its_site_Å": 0.58, "largest_move_of_a_host_atom_Å": 0.9, "the_cell's_moment_μB": 1, "moment_on_the_guest_μB": 0.01, "highest_filled_orbital": {"eV": 0.38, "percent_on_the_guest": 20}, "lowest_empty_orbital": {"eV": 0.56, "percent_on_the_guest": 2}}, "0": {"nearest_atoms_Å": {"O": [2.0, 2.06, 2.17, 2.2, 2.58, 2.85]}, "guest_off_its_site_Å": 0.23, "largest_move_of_a_host_atom_Å": 0.33, "percent_of_the_trapped_carrier_on_the_guest": 1}, "-1": {"no_atom_moved_in_this_functional": true, "nearest_atoms_Å": {"O": [2.06, 2.07, 2.21, 2.28, 2.61, 2.65]}, "guest_off_its_site_Å": 0.18, "largest_move_of_a_host_atom_Å": 0.21, "the_cell's_moment_μB": 0, "highest_filled_orbital": {"eV": 0.23, "percent_on_the_guest": 5}, "lowest_empty_orbital": {"eV": 4.97, "percent_on_the_guest": 8}}, "-3": {"nearest_atoms_Å": {"O": [2.05, 2.08, 2.69], "Y": [2.89, 2.91, 2.98]}, "guest_off_its_site_Å": 1.32, "largest_move_of_a_host_atom_Å": 0.58, "the_cell's_moment_μB": 0, "highest_filled_orbital": {"eV": 2.97, "percent_on_the_guest": 32}, "lowest_empty_orbital": {"eV": 5.08, "percent_on_the_guest": 2}}}}, "HSE06": {"moments_and_shares": "Hirshfeld's and Voronoi's, in our DFT code", "nearest_atoms_of_the_replaced_atom_Å": {"O": [2.25, 2.25, 2.27, 2.27, 2.33, 2.33]}, "by_charge": {"+3": {"is_settled": false, "nearest_atoms_Å": {"O": [1.94, 1.94, 1.99, 1.99, 2.64, 2.65]}, "guest_off_its_site_Å": 0.71, "largest_move_of_a_host_atom_Å": 0.94, "the_cell's_moment_μB": 2, "moment_on_the_guest_μB": 0.13, "highest_filled_orbital": {"eV": -0.06, "percent_on_the_guest": 0}, "lowest_empty_orbital": {"eV": 1.35, "percent_on_the_guest": 16}}, "+2": {"nearest_atoms_Å": {"O": [2.0, 2.01, 2.13, 2.13, 2.57, 2.58]}, "guest_off_its_site_Å": 0.64, "largest_move_of_a_host_atom_Å": 0.94, "the_cell's_moment_μB": 1, "moment_on_the_guest_μB": 0.01, "highest_filled_orbital": {"eV": 0.31, "percent_on_the_guest": 11}, "lowest_empty_orbital": {"eV": 2.47, "percent_on_the_guest": 1}}, "+1": {"nearest_atoms_Å": {"O": [1.96, 2.02, 2.02, 2.04, 2.68, 2.8]}, "guest_off_its_site_Å": 0.59, "largest_move_of_a_host_atom_Å": 1.38, "the_cell's_moment_μB": 0, "highest_filled_orbital": {"eV": 0.21, "percent_on_the_guest": 1}, "lowest_empty_orbital": {"eV": 5.12, "percent_on_the_guest": 1}}, "-1": {"no_atom_moved_in_this_functional": true, "nearest_atoms_Å": {"O": [2.07, 2.07, 2.21, 2.29, 2.61, 2.65]}, "guest_off_its_site_Å": 0.18, "largest_move_of_a_host_atom_Å": 0.21, "the_cell's_moment_μB": 0, "highest_filled_orbital": {"eV": 0.24, "percent_on_the_guest": 2}, "lowest_empty_orbital": {"eV": 5.99, "percent_on_the_guest": 4}}, "-3": {"nearest_atoms_Å": {"O": [2.04, 2.07, 2.7], "Y": [2.91, 2.93, 3.03]}, "guest_off_its_site_Å": 1.29, "largest_move_of_a_host_atom_Å": 0.57, "the_cell's_moment_μB": 0, "highest_filled_orbital": {"eV": 3.47, "percent_on_the_guest": 40}, "lowest_empty_orbital": {"eV": 6.07, "percent_on_the_guest": 3}}}}, "DD-RSH-CAM": {"moments_and_shares": "Hirshfeld's and Voronoi's, in our DFT code", "nearest_atoms_of_the_replaced_atom_Å": {"O": [2.25, 2.26, 2.27, 2.27, 2.32, 2.32]}, "by_charge": {"+3": {"is_settled": false, "nearest_atoms_Å": {"O": [1.96, 1.97, 2.01, 2.29, 2.58, 2.61]}, "guest_off_its_site_Å": 0.65, "largest_move_of_a_host_atom_Å": 0.96, "the_cell's_moment_μB": 2, "moment_on_the_guest_μB": 0.0, "highest_filled_orbital": {"eV": -0.06, "percent_on_the_guest": 4}, "lowest_empty_orbital": {"eV": 4.16, "percent_on_the_guest": 1}}, "+2": {"nearest_atoms_Å": {"O": [2.0, 2.0, 2.13, 2.13, 2.57, 2.58]}, "guest_off_its_site_Å": 0.63, "largest_move_of_a_host_atom_Å": 0.96, "the_cell's_moment_μB": 1, "moment_on_the_guest_μB": 0.0, "highest_filled_orbital": {"eV": 0.22, "percent_on_the_guest": 7}, "lowest_empty_orbital": {"eV": 4.72, "percent_on_the_guest": 2}}, "+1": {"nearest_atoms_Å": {"O": [1.97, 2.01, 2.03, 2.04, 2.67, 2.8]}, "guest_off_its_site_Å": 0.58, "largest_move_of_a_host_atom_Å": 1.42, "the_cell's_moment_μB": 0, "highest_filled_orbital": {"eV": 0.16, "percent_on_the_guest": 1}, "lowest_empty_orbital": {"eV": 6.66, "percent_on_the_guest": 1}}, "0": {"nearest_atoms_Å": {"O": [2.01, 2.08, 2.2, 2.22, 2.56, 2.86]}, "guest_off_its_site_Å": 0.24, "largest_move_of_a_host_atom_Å": 0.35, "the_cell's_moment_μB": 1, "moment_on_the_guest_μB": 0.0, "highest_filled_orbital": {"eV": 0.2, "percent_on_the_guest": 2}, "lowest_empty_orbital": {"eV": 4.4, "percent_on_the_guest": 2}}, "-1": {"nearest_atoms_Å": {"O": [2.07, 2.08, 2.21, 2.29, 2.59, 2.63]}, "guest_off_its_site_Å": 0.18, "largest_move_of_a_host_atom_Å": 0.2, "the_cell's_moment_μB": 0, "highest_filled_orbital": {"eV": 0.21, "percent_on_the_guest": 2}, "lowest_empty_orbital": {"eV": 7.43, "percent_on_the_guest": 4}}, "-3": {"nearest_atoms_Å": {"O": [2.04, 2.07, 2.73], "Y": [2.92, 2.95, 3.06]}, "guest_off_its_site_Å": 1.27, "largest_move_of_a_host_atom_Å": 0.58, "the_cell's_moment_μB": 0, "highest_filled_orbital": {"eV": 4.1, "percent_on_the_guest": 41}, "lowest_empty_orbital": {"eV": 7.54, "percent_on_the_guest": 2}}}}}, "structure": {"host": {"relaxed_in": "r²SCAN", "relaxed_by": "our DFT code", "cell": {"a": 10.609}, "sites": [["Y", "8a", 0, 0, 0], ["Y", "24d", 0.2826, 0, 0.25], ["O", "48e", 0.0983, 0.1408, 0.6299]], "starting_structure": "a measured one from the Crystallography Open Database"}, "defect_in_r²SCAN": {"supercell_vectors_Å": [[0.0, 0.0, -10.609], [0.0, 10.609, 0.0], [10.609, 0.0, 0.0]], "the_16_nearest_atoms_from_the_guest_by_charge_Å": {"+3, not settled": [["O", 0.52, -1.44, -1.23], ["O", 0.52, 1.44, 1.23], ["O", 0.14, -1.3, 1.52], ["O", 0.14, 1.3, -1.52], ["O", -2.51, 0.45, 0.51], ["O", -2.52, -0.47, -0.52], ["Y", 1.69, -0.02, 2.68], ["Y", 1.7, 0.02, -2.68], ["Y", 1.67, 2.67, -0.36], ["Y", 1.67, -2.68, 0.36], ["O", 3.03, -1.04, 1.16], ["O", 3.03, 1.04, -1.16], ["Y", -0.91, 2.36, 2.72], ["Y", -0.92, -2.36, -2.72], ["Y", -1.0, 2.99, -2.65], ["Y", -1.0, -2.99, 2.65]], "+2": [["O", 0.6, -1.47, -1.26], ["O", 0.6, 1.47, 1.26], ["O", 0.23, 1.36, -1.59], ["O", 0.22, -1.36, 1.59], ["O", -2.44, 0.45, 0.52], ["O", -2.45, -0.47, -0.53], ["Y", 1.72, -0.02, 2.66], ["Y", 1.72, 0.02, -2.65], ["Y", 1.7, 2.65, -0.36], ["Y", 1.7, -2.65, 0.36], ["O", 3.1, -1.04, 1.15], ["O", 3.1, 1.04, -1.15], ["Y", -0.82, 2.36, 2.71], ["Y", -0.83, -2.36, -2.71], ["Y", -0.91, 2.98, -2.65], ["Y", -0.91, -2.98, 2.65]], "0": [["O", -1.37, 0.98, 1.08], ["O", -1.27, -1.09, -1.2], ["O", 0.97, -1.38, 1.37], ["O", 0.98, 1.19, -1.57], ["O", 1.56, 1.56, 1.33], ["O", 1.66, -1.79, -1.47], ["Y", -0.12, 2.24, 2.58], ["Y", 2.48, -0.03, 2.54], ["Y", 2.5, 2.55, -0.37], ["Y", -0.18, -2.38, -2.75], ["Y", 2.51, 0.01, -2.73], ["Y", 2.54, -2.73, 0.37], ["Y", -2.75, -0.06, 2.57], ["Y", -2.76, 2.58, 0.29], ["Y", -2.74, -0.03, -2.68], ["Y", -2.74, -2.69, -0.4]], "-1": [["O", -1.4, -1.0, -1.15], ["O", -1.39, 1.05, 1.12], ["O", 0.93, -1.3, 1.52], ["O", 0.95, 1.37, -1.56], ["O", 1.53, -1.59, -1.39], ["O", 1.54, 1.66, 1.37], ["Y", -0.15, -2.26, -2.65], ["Y", -0.15, 2.32, 2.61], ["Y", 2.44, 0.05, 2.58], ["Y", 2.44, 0.02, -2.61], ["Y", 2.46, -2.58, 0.31], ["Y", 2.45, 2.64, -0.34], ["Y", -2.79, 0.02, 2.61], ["Y", -2.79, -2.6, -0.36], ["Y", -2.79, 0.04, -2.64], ["Y", -2.79, 2.66, 0.33]], "-3": [["O", -0.73, 0.27, 1.89], ["O", -0.71, -1.88, -0.56], ["O", 2.11, 0.85, -1.43], ["Y", -2.0, 1.88, 0.88], ["Y", -1.99, -0.67, -2.02], ["Y", 0.5, 2.18, -1.97], ["O", 2.33, 0.91, 1.95], ["O", -0.57, 0.66, -3.23], ["O", -3.18, 0.79, -0.69], ["O", 2.36, -2.4, -0.83], ["O", -1.13, 3.22, -0.68], ["Y", 0.62, 1.52, 3.18], ["Y", 0.62, -3.01, -2.02], ["Y", 3.2, 1.85, 0.19], ["O", 1.93, -2.28, 2.43], ["O", -0.56, 3.18, 2.19]]}}}, "notes": {"on all the methods": ["Charges from +3 to −3 were calculated, in a supercell of 80 atoms whose images lie 10.6 Å apart. There, at one mean-value k-point, away from Γ, VASP relaxed 155 defect structures with PBEsol, and then, with r²SCAN, the best at each charge that the defect held. A relaxation stops, often at its first step in the second functional, once it is predicted to gain under 4 meV more in the first or 8 meV in the second (16 after its first step), and that gain is counted. One that runs out of steps may have up to 50 meV left. The size correction (after Kumagai and Oba) uses a static permittivity of 12.8. Of the structures in PBEsol, 68 began from random distortions on the reported site, at charges of +3, +2, +1, 0, −1, −2 and −3, and 24 of these came to no usable end. Where PBEsol left other forms near the best there, the lowest few were relaxed in r²SCAN too. Last, ten in PBEsol began from the best structure of a nearby charge. That stage, with its finds carried to nearby charges, lowered the first supercell's own state by 0.16 eV at +2 and 0.05 eV at −1. Since the first supercell's size can decide between close structures, one more of them, at a charge of +2, was relaxed in r²SCAN in a larger one too. No clearly lower state came of that. Each of two sites of Y had its own search through the charges. The numbers here are for the site Y2, on which the defect costs least in r²SCAN, to within 0.05 eV, at a charge of 0.", "The levels on the other site are only for information, and are from r²SCAN's energies in the first supercell, counted from HSE06's valence-band top. On Y1 it costs as much in mid-gap, and has (+1/0) unsettled at 0.80 eV; (0/−1) at 1.25 eV; (−1/−3) at 5.48 eV.", "Only the nearest neighbours are listed, so longer bonds may be left out.", "An element's sites are numbered in the order in which the structure lists them.", "Every value leaves out spin–orbit coupling, which in r²SCAN hardly changes the host's gap.", "The host was relaxed with its symmetry kept. On a coarser k-mesh that both codes took, VASP's gap with the supercell's PAW files differs from our DFT code's in HSE06 by −0.007 eV (−0.1%), and in DD-RSH-CAM by −0.018 eV (−0.3%).", "DD-RSH-CAM's share of exact exchange comes from the electronic permittivity in r²SCAN, and wasn't made self-consistent. Fitted to the screening in the random-phase approximation on r²SCAN's bands, its inverse range is 1.37 Å⁻¹.", "The search can still miss a lower structure. In 91 settled defects of a random sample, twelve further random starting structures at each charge that they held lowered the least energy at some Fermi level by over 0.1 eV in 11, in r²SCAN's first supercell. The median of those falls was 0.4 eV (17% of the gap), and the largest 1.9 eV. Counting unstable charges too, 27 of 424 states fell by over 0.1 eV. This record's values include no such further random structures.", "At a charge of +2 and −1, the stage with random starts replaced the search's earlier state, for a gain of under 0.5 eV. That earlier state may not have gone on to any larger supercell or hybrid, where it could be the lower. ", "To scale any error here, 0.1 eV is 1.8% of this crystal's gap in HSE06. The tests and other runs of ours that the methods' notes cite mostly used earlier builds of the programs."], "on r²SCAN": ["Aligned by the mean electrostatic potential, HSE06's valence-band top lies 0.74 eV below r²SCAN's, and its conduction-band bottom 0.24 eV above r²SCAN's, whose gap is 4.67 eV with the supercell's settings. Unless it is said below, a deep level stays put while those edges move, so its depth changes by that edge's shift.", "With r²SCAN, VASP also relaxed the states that are stable or nearly so in a larger supercell, of 160 atoms whose images lie 15.0 Å apart, and corrected them likewise. That changed their energies by +0.16 eV at +3, +0.09 eV at +2, +0.02 eV at +1, −0.01 eV at 0, −0.02 eV at 0 with the hole trapped, +0.01 eV at −1, +0.03 eV at −2 and +0.04 eV at −3. The results include those changes, while the structures and the relaxation that follows a capture are the first cell's. Any other charge takes the change of the nearest one that was repeated without a trapped carrier. Counting from the valence-band top, the first cell alone gave (+3/+2) at 0.61 eV; (+2/0) unsettled at 0.77 eV; (0/−1) at 1.40 eV; (−1/−3) at 5.33 eV. Not all of that is settled.", "The level (+2/0) isn't settled, since if the localised hole comes out too deep, it comes out too near the valence band. The crossing (+2/−1) doesn't depend on that, and lies 0.96 eV above the valence-band top. At the level (0/−1) the hole is localised on a single O (one with 3 Y neighbours). Its energy is taken from the orbital that it empties, in the distorted cell with that orbital filled, since r²SCAN would spread it out, and moves with the valence-band top from r²SCAN to HSE06. The level (−1/−3) takes more than one electron at once (negative U), and there the charge −2 lies 0.21 eV higher.", "At a charge of −1, it has 4 O at 2.06 to 2.28 Å, where Y had 6 O at 2.25 to 2.33 Å (of which 2 O are now 2.61 to 2.65 Å away). At a charge of −3, it has 2 O at 2.05 to 2.08 Å, where Y had 6 O at 2.25 to 2.33 Å (of which 4 O are now 2.69 to 3.85 Å away), and lies 1.3 Å off the site. At a charge of +2, with one unpaired electron and 81% of the atoms' spin on two O, it has 4 O at 2.02 to 2.10 Å, where Y had 6 O at 2.25 to 2.33 Å (of which 2 O are now 2.54 Å away), and lies 0.6 Å off the site, and 2 O atoms have moved 0.9 Å off their sites, and two O have formed a bond of 1.40 Å. At a charge of +3, with two unpaired electrons and 79% of the atoms' spin on six O, it has 4 O at 1.96 to 2.00 Å, where Y had 6 O at 2.25 to 2.33 Å (of which 2 O are now 2.61 Å away), and lies 0.6 Å off the site, and 2 O atoms have moved 0.9 Å off their sites, and two O have formed a bond of 1.38 Å. At a charge of 0 the defect has the localised hole. 70% of its orbital is on one O, with 7% on another O nearby. The first O's 3 bonds to Y, of 2.17 to 2.21 Å, lengthen by between 0.07 and 0.14 Å.", "At a charge of +1 it or the atoms near it can rearrange, but the best such structure that was found misses being stable by 0.08 eV where it comes nearest: it has 4 O at 1.95 to 2.03 Å, where Y had 6 O at 2.25 to 2.33 Å (of which 2 O are now 2.69 to 2.79 Å away), and lies 0.6 Å off the site, and one O atom has moved 1.4 Å off its site, and two O have formed a bond of 1.53 Å.", "At a charge of 0 the defect can capture an electron from the conduction-band bottom, which frees 4.23 eV. The atoms then move, by 2.4 amu^½ Å in mass-weighted distance, and give 1.06 eV to phonons, so the emission peaks at 3.16 eV. Of that relaxation, 0.33 eV is the correction for the cell's size, mostly for the ions' polarisation beyond it. The motion and its forces are only those within the cell. By the forces that set off that motion, the phonons' mean energy is 49 meV, and so the Huang–Rhys factor is 22. That makes the band 0.54 eV wide at half its height in the cold, and 0.62 eV at 300 K. The two states' parabolas cross 2.4 eV up, which is the classical barrier to capture without light. Any error in HSE06's gap passes into these energies. Stiff modes rule the phonons' mean energy, so the Huang–Rhys factor is a lower bound. The electron is taken from its band's edge, though by this method it first traps itself in this crystal, by perhaps 0.41 eV, which would lower the zero-phonon line by as much. In our tests of an earlier version of this method in GaN, emission peaks were 0.15 to 0.9 eV too low, or 4 to 26% of its gap.", "At a charge of +3 the last hole lies on the host, is repelled by the defect, and is bound by less than the valence-band top moves from r²SCAN to HSE06, so that charge isn't counted. By this method a hole also traps itself in the perfect crystal, by 0.51 eV, so no more than the rest of its depth binds it to the defect. Whether a charge more positive than +2 is stable isn't known, since that turns on an energy that this method can't give.", "These numbers aren't settled, and are only for information. With the Fermi level at the valence-band top, the formation energy came out at 0.48 eV at a charge of +3. Counted from the valence-band top, the runs put the level (+3/+2) at 0.54 eV and the level (+2/0) at 0.72 eV.", "O₂ is taken as no richer than at 1000 K and 1 bar, and all else is at 0 K. With the Fermi level less than 1.77 eV below the conduction-band bottom its energy is below zero, so it would form until it had pushed the Fermi level back.", "By this method, the last electron at a charge of −3 is bound hardly more deeply, if at all, than one that traps itself in the perfect crystal, which gains perhaps 0.41 eV with its self-interaction avoided. So it may belong or pass to the host, and that charge may not be stable. HSE06 often makes so wide a gap too narrow, by a few tenths of an eV or, in the widest, by over 2 eV, so levels may lie further from one edge or both than is given, and one just inside the true gap may be missed. The edges' error also passes into the formation energies of charged states, and of those with a shallow or localised carrier.", "At a charge of +2, some of the holes are in a bond between the host's own O atoms. In r²SCAN the lowest such bond that we found in the perfect crystal, calculated likewise, has its own level (+2/0) 0.32 eV above the valence-band top.", "The chemical potentials rest on energies at 0 K in r²SCAN, by our DFT code, of the elements, the host and any competing phases, each relaxed within its symmetry and searched for lower magnetic states in small cells. Those phases were picked from lists of known and predicted crystals by earlier calculations and learned potentials' estimates, so one may have been missed. Unmeasured cells that seem to be only the host with a little of the guest weren't counted.", "Between the charges +3 and +2 this Zn's Bader charge changes by only 0.10 e, so the carriers that make that difference probably lie mostly on the host's atoms.", "Between the charges +2 and −1 this Zn's Bader charge changes by only 0.01 e, so the carriers that make that difference probably lie mostly on the host's atoms."], "on HSE06": ["Our DFT code then relaxed the perfect cell and ten of the defect's structures in HSE06, on the same lattice. The perfect cell's atoms hardly moved. The valence-band top and the gap of 5.65 eV are HSE06's by our DFT code for the crystal's own cell, whose atoms were relaxed likewise, but on a k-mesh and with its symmetry kept. That hardly changed the gap.", "A charge of +3 isn't counted, since in r²SCAN the last carrier at +3 lies on the host, and is repelled by the defect.", "At each structure's end our DFT code searched for a lower electronic state, with the net spin free. The atoms were held in that search, so it can miss a state that is lower only once they have moved. For the states that count it found none more than 0.03 eV lower.", "At a charge of +3 the defect was also relaxed from the structure and spin that it has in DD-RSH-CAM, which gave no clearly lower state that it holds tightly.", "With r²SCAN, VASP also relaxed the states that are stable or nearly so in a larger supercell, of 160 atoms whose images lie 15.0 Å apart, and corrected them likewise. That changed their energies by +0.16 eV at +3, +0.09 eV at +2, +0.02 eV at +1, −0.02 eV at 0, +0.01 eV at −1, +0.03 eV at −2 and +0.04 eV at −3. HSE06 wasn't run in that cell, and its energies at those charges are given the same changes. Any other charge takes the change of the nearest one that was repeated without a trapped carrier. Where its own hole is spread and not trapped, that state takes the change of the one without it.", "As the Fermi level rises through the gap, the defect's charge seems to go from +3 to +2, then +1, then −1, then −3. (+3/+2) isn't settled, and came out 0.17 eV above the valence-band top and 5.48 eV below the conduction-band bottom. (+2/+1) lies 0.91 eV above the valence-band top and 4.75 eV below the conduction-band bottom. (+1/−1) lies 1.18 eV above the valence-band top and 4.47 eV below the conduction-band bottom. It takes more than one electron at once, but there the charge 0 lies 0.09 eV higher, so near that a negative U isn't shown. (−1/−3) lies 5.34 eV above the valence-band top and 0.31 eV below the conduction-band bottom. It takes more than one electron at once (negative U), and there the charge −2 lies 0.20 eV higher.", "Counting from the valence-band top, the study from r²SCAN's energies, in the same gap, has (+3/+2) at 0.54 eV; (+2/0) unsettled at 0.72 eV; (0/−1) at 1.43 eV; (−1/−3) at 5.34 eV. That study's energy at a charge of 0 isn't plain r²SCAN's, whose self-interaction tends to spread a carrier. The trapped hole's energy is taken from its orbital, as calculated in the same structure without that carrier. Not all of that study's levels are settled.", "At a charge of −1, it has 4 O at 2.07 to 2.29 Å, where Y had 6 O at 2.25 to 2.33 Å (of which 2 O are now 2.61 to 2.65 Å away). At a charge of +1, it has 4 O at 1.96 to 2.04 Å, where Y had 6 O at 2.25 to 2.33 Å (of which 2 O are now 2.68 to 2.80 Å away), and lies 0.6 Å off the site, and one O atom has moved 1.4 Å off its site, and two O have formed a bond of 1.50 Å. At a charge of −3, it has 2 O at 2.04 to 2.07 Å, where Y had 6 O at 2.25 to 2.33 Å (of which 4 O are now 2.70 to 3.84 Å away), and lies 1.3 Å off the site. At a charge of +2, with one unpaired electron and 91% of the atoms' spin on two O, it has 4 O at 2.00 to 2.13 Å, where Y had 6 O at 2.25 to 2.33 Å (of which 2 O are now 2.58 Å away), and lies 0.6 Å off the site, and 2 O atoms have moved 0.9 Å off their sites, and two O have formed a bond of 1.31 Å. At a charge of +3, with two unpaired electrons and 86% of the atoms' spin on six O, it has 4 O at 1.94 to 1.99 Å, where Y had 6 O at 2.25 to 2.33 Å (of which 2 O are now 2.65 Å away), and lies 0.7 Å off the site, and 2 O atoms have moved 0.9 Å off their sites, and two O have formed a bond of 1.31 Å.", "The defect's own relaxation in HSE06 gained 0.14 eV at +3, 0.17 eV at +2, 0.04 eV at +1, 0.01 eV at 0, 0.00 eV at −1, 0.01 eV at −2 and 0.02 eV at −3. With self-interaction taken out, the study in r²SCAN traps a hole 1.43 eV from the valence-band top, at a charge of 0. Methods can differ by half an eV or more on such a carrier, even on one structure.", "The following capture's numbers are only for information, and aren't settled, since one of its two states isn't counted as stable. At a charge of 0 the defect can capture an electron from the conduction-band bottom, which frees 4.56 eV. The atoms then move, by 2.6 amu^½ Å in mass-weighted distance, and give 1.22 eV to phonons, so the emission peaks at 3.34 eV. Of that relaxation, 0.32 eV is the correction for the cell's size, mostly for the ions' polarisation beyond it. The motion and its forces are only those within the cell. By the forces that set off that motion, the phonons' mean energy is 48 meV, and so the Huang–Rhys factor is 26. That makes the band 0.57 eV wide at half its height in the cold, and 0.67 eV at 300 K. The two states' parabolas cross 2.3 eV up, which is the classical barrier to capture without light. Any error in HSE06's gap passes into these energies. This capture is at the level (0/−1), 1.09 eV above the valence-band top and 4.56 eV below the conduction-band bottom. That isn't among the levels above, since the state at a charge of 0 misses being stable by 0.09 eV where it comes nearest. In that state, with one unpaired electron and 78% of the atoms' spin on one O, it has 4 O at 2.01 to 2.21 Å, where Y had 6 O at 2.25 to 2.33 Å (of which 2 O are now 2.58 to 2.84 Å away).", "That near the valence-band top, and at so high a charge, (+3/+2) may not lie in the gap at all, given the error of the correction for the cell's size.", "In the study in r²SCAN, the last electron at a charge of −3 is bound hardly more deeply, if at all, than one that traps itself in the perfect crystal, which gains perhaps 0.41 eV with its self-interaction avoided. So it may belong or pass to the host, and that charge may not be stable. HSE06 often makes so wide a gap too narrow, by a few tenths of an eV or, in the widest, by over 2 eV, so levels may lie further from one edge or both than is given, and one just inside the true gap may be missed.", "The search can miss holes that are trapped on separate anions, and the hybrid was given a further start for them only where its notes say so, on one choice of atoms. So a state with several holes may lie lower than any here, by some tenths of an eV or more, which would move or add levels on the valence band's side.", "This Zn has no valence electron left to give once the defect's charge is −1, so at +1 the further holes are on the host's atoms."], "on DD-RSH-CAM": ["Our DFT code then relaxed the perfect cell and ten of the defect's structures in DD-RSH-CAM, on the same lattice. The perfect cell's atoms moved by up to 0.01 Å, which gained 0.03 eV, and the defect's structures were given the same moves beforehand. The valence-band top and the gap of 7.08 eV are DD-RSH-CAM's by our DFT code for the crystal's own cell, whose atoms were relaxed likewise, but on a k-mesh and with its symmetry kept. That hardly changed the gap. DD-RSH-CAM's share of exact exchange falls from 100% at short range to 27% at long range, which is the inverse of the crystal's electronic permittivity, and is half way between at 0.3 Å.", "A charge of +3 isn't counted, since in r²SCAN the last carrier at +3 lies on the host, and is repelled by the defect.", "At each structure's end our DFT code searched for a lower electronic state, with the net spin free. The atoms were held in that search, so it can miss a state that is lower only once they have moved. For the states that count it found none more than 0.03 eV lower.", "At a charge of +3 the defect was also relaxed from the structure and spin that it has in HSE06, which gave no clearly lower state that it holds tightly.", "With r²SCAN, VASP also relaxed the states that are stable or nearly so in a larger supercell, of 160 atoms whose images lie 15.0 Å apart, and corrected them likewise. That changed their energies by +0.16 eV at +3, +0.09 eV at +2, +0.02 eV at +1, −0.02 eV at 0, +0.01 eV at −1, +0.03 eV at −2 and +0.04 eV at −3. DD-RSH-CAM wasn't run in that cell, and its energies at those charges are given the same changes. Any other charge takes the change of the nearest one that was repeated without a trapped carrier. Where its own hole is spread and not trapped, that state takes the change of the one without it.", "As the Fermi level rises through the gap, the defect's charge seems to go from +3 to +2, then +1, then 0, then −1, then −3. (+3/+2) isn't settled, and came out 1.30 eV above the valence-band top and 5.78 eV below the conduction-band bottom. (+2/+1) lies 2.04 eV above the valence-band top and 5.04 eV below the conduction-band bottom. (+1/0) lies 2.20 eV above the valence-band top and 4.88 eV below the conduction-band bottom. (0/−1) lies 2.39 eV above the valence-band top and 4.69 eV below the conduction-band bottom. (−1/−3) lies 6.46 eV above the valence-band top and 0.63 eV below the conduction-band bottom. It takes more than one electron at once (negative U), and there the charge −2 lies 0.14 eV higher.", "Counting from the valence-band top, the study from r²SCAN's energies, in HSE06's gap of 5.7 eV, has (+3/+2) at 0.54 eV; (+2/0) unsettled at 0.72 eV; (0/−1) at 1.43 eV; (−1/−3) at 5.34 eV. That puts (+3/+2) 5.11 eV, (0/−1) 4.23 eV and (−1/−3) 0.31 eV below HSE06's conduction-band bottom. That study's energy at a charge of 0 isn't plain r²SCAN's, whose self-interaction tends to spread a carrier. The trapped hole's energy is taken from its orbital, as calculated in the same structure without that carrier. Not all of that study's levels are settled.", "At a charge of −1, it has 4 O at 2.07 to 2.29 Å, where Y had 6 O at 2.25 to 2.32 Å (of which 2 O are now 2.59 to 2.63 Å away). At a charge of 0, with one unpaired electron and 86% of the atoms' spin on one O, it has 4 O at 2.01 to 2.22 Å, where Y had 6 O at 2.25 to 2.32 Å (of which 2 O are now 2.56 to 2.86 Å away). At a charge of +1, it has 4 O at 1.97 to 2.04 Å, where Y had 6 O at 2.25 to 2.32 Å (of which 2 O are now 2.67 to 2.80 Å away), and lies 0.6 Å off the site, and one O atom has moved 1.4 Å off its site, and two O have formed a bond of 1.47 Å. At a charge of −3, it has 2 O at 2.04 to 2.07 Å, where Y had 6 O at 2.25 to 2.32 Å (of which 4 O are now 2.73 to 3.82 Å away), and lies 1.3 Å off the site. At a charge of +2, with one unpaired electron and 95% of the atoms' spin on two O, it has 4 O at 2.00 to 2.13 Å, where Y had 6 O at 2.25 to 2.32 Å (of which 2 O are now 2.58 Å away), and lies 0.6 Å off the site, and 2 O atoms have moved 0.9 to 1.0 Å off their sites, and two O have formed a bond of 1.30 Å.", "The defect's own relaxation in DD-RSH-CAM gained 0.81 eV at +3, 0.40 eV at +2, 0.08 eV at +1, 0.04 eV at 0, 0.00 eV at −1, 0.04 eV at −2 and 0.06 eV at −3. With self-interaction taken out, the study in r²SCAN traps a hole 1.43 eV from the valence-band top, at a charge of 0. Methods can differ by half an eV or more on such a carrier, even on one structure.", "At a charge of 0 the defect can capture an electron from the conduction-band bottom, which frees 4.69 eV. The atoms then move, by 3.0 amu^½ Å in mass-weighted distance, and give 1.44 eV to phonons, so the emission peaks at 3.26 eV. Of that relaxation, 0.34 eV is the correction for the cell's size, mostly for the ions' polarisation beyond it. The motion and its forces are only those within the cell. By the forces that set off that motion, the phonons' mean energy is 48 meV, and so the Huang–Rhys factor is 30. That makes the band 0.62 eV wide at half its height in the cold, and 0.72 eV at 300 K. The two states' parabolas cross 1.8 eV up, which is the classical barrier to capture without light. Any error in DD-RSH-CAM's gap passes into these energies. Stiff modes rule the phonons' mean energy, so the Huang–Rhys factor is a lower bound. This hybrid's light, as it's calculated here, wasn't checked against measurement.", "The charges +1 and 0 are stable by 0.09 eV at most, which is within this method's error, so they may not all be stable. In the study in r²SCAN, the last hole at a charge of +1 is bound hardly more deeply, if at all, than one that traps itself in the perfect crystal, which gains 0.51 eV with its self-interaction avoided. So it may belong or pass to the host, and that charge may not be stable. In the study in r²SCAN, the last electron at a charge of −3 is bound hardly more deeply, if at all, than one that traps itself in the perfect crystal, which gains perhaps 0.41 eV with its self-interaction avoided. So it may belong or pass to the host, and that charge may not be stable. In our tests on oxides of Zn, Cd or main-group metals, DD-RSH-CAM's gap was usually wider than the measured one, in nine of them by 0.7 eV on average. So this gap may be too wide, and levels may lie nearer one edge or both than is given.", "The search can miss holes that are trapped on separate anions, and the hybrid was given a further start for them only where its notes say so, on one choice of atoms. So a state with several holes may lie lower than any here, by some tenths of an eV or more, which would move or add levels on the valence band's side.", "This Zn has no valence electron left to give once the defect's charge is −1, so at +1 the further holes are on the host's atoms."]}, "run_times": ["HSE06 single point, with a search for lower states, in our DFT code, 2 runs (80 atoms): 330 to 388 s each on 8 vCPUs (AMD EPYC, Intel Xeon).", "HSE06 relaxation, with a search for lower states, in our DFT code, 11 runs (80 atoms): 232 to 5,844 s each on 8 vCPUs (AMD EPYC, Intel Xeon).", "HSE06 band edges of the host in our DFT code (40 atoms): 54 s on 16 vCPUs (AMD EPYC).", "HSE06 relaxation of the host's own cell in our DFT code (40 atoms): 318 s on 8 vCPUs (Intel Xeon).", "HSE06 band edges of the host in our DFT code (40 atoms): 151 s on 8 vCPUs (Intel Xeon).", "DD-RSH-CAM single point, with a search for lower states, in our DFT code, 2 runs (80 atoms): 501 to 528 s each on 8 vCPUs (AMD EPYC, Intel Xeon).", "DD-RSH-CAM relaxation, with a search for lower states, in our DFT code, 11 runs (80 atoms): 414 to 7,859 s each on 8 vCPUs (AMD EPYC, Intel Xeon).", "DD-RSH-CAM band edges of the host in our DFT code (40 atoms): 93 s on 16 vCPUs (AMD EPYC).", "DD-RSH-CAM relaxation of the host's own cell in our DFT code (40 atoms): 278 s on 8 vCPUs (AMD EPYC).", "DD-RSH-CAM band edges of the host in our DFT code (40 atoms): 675 s on 8 vCPUs (Intel Xeon).", "HSE06 single point of a reference in our DFT code, 2 runs (2 atoms): 28 to 32 s each on 8 vCPUs (AMD EPYC).", "r²SCAN single point, with a search for lower states, in our DFT code, 6 runs (80 atoms): 51 to 485 s each on 8 vCPUs (AMD EPYC, Intel Xeon).", "r²SCAN single point of a reference in our DFT code, 2 runs (2 atoms): 6 to 11 s each on 8 vCPUs (AMD EPYC, Intel Xeon)."]}